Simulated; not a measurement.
{"formula": "CsNaAl2I8", "space_group": "P-3", "property": "relaxed structure and formation energy", "method": {"name": "r²SCAN+rVV10", "program": "our DFT code"}, "notes": ["A learned potential took the relaxation's first steps, and DFT finished it. No distortion of lower symmetry was looked for, except any that an order of spins or orbitals brings, so the crystal may be unstable against one.", "The values with spin–orbit coupling rest on a further run, with no atom moved. All the others leave it out. In our tests on six compounds, our DFT code and VASP differed by 0.01 eV per atom on average in the coupling's effect on the formation energy.", "The hull is built from a list of measured and predicted phases of these elements, in the same method. Most of those were relaxed by a learned potential and then loosely by DFT, which in a few left the potential's cell as it was.", "A label such as I1 counts that element's sites, in the structure's order.", "The formation energy is relative to bcc Cs, bcc Na, fcc Al and solid I₂.", "Our list of phases has no other structure of this formula, so none was compared.", "The gap of a halide in r²SCAN+rVV10 is typically 25 to 35% too narrow, by our tests.", "With spin–orbit coupling a gap in r²SCAN+rVV10 is usually too narrow, so it needn't be nearer the real one than the gap without."], "values": {"formation_energy_eV_per_atom": -1.098, "energy_above_hull_meV_per_atom": 1, "cohesive_energy_eV_per_atom": 2.85, "band_gap_eV": 4.16, "gap_is_direct": false, "least_direct_gap_eV": 4.19, "density_g_per_cm3": 4.12, "volume_Å3_per_atom": 41.18, "magnetic_order": "none", "formation_energy_with_spin_orbit_eV_per_atom": -1.081, "band_gap_with_spin_orbit_eV": 3.93, "least_direct_gap_with_spin_orbit_eV": 3.93, "dimensions_of_bonding": 3, "is_polar": false, "nearest_neighbours_Å": {"Al–I": 2.54, "Na–I": 3.16, "Cs–I": 4.23}, "neighbours": {"Cs": "12 I (6 at 4.23 and 6 at 4.24 Å) [CsI₁₂ cuboctahedron]", "Na": "6 I at 3.16 Å [NaI₆ octahedron]", "Al": "4 I (1 at 2.54 and 3 at 2.55 Å) [AlI₄ tetrahedron]", "I1": "1 Al at 2.54 Å and 3 Cs at 4.24 Å", "I2": "1 Al at 2.55 Å, 1 Na at 3.16 Å and 1 Cs at 4.23 Å"}, "lowest_mixture_of_other_formulas": [{"formula": "CsAlI4", "space_group": "P2_1/c", "share_of_atoms": 0.5, "formation_energy_eV_per_atom": -1.183, "structure_is_by_analogy": true}, {"formula": "NaAlI4", "space_group": "P2_1/c", "share_of_atoms": 0.5, "formation_energy_eV_per_atom": -1.015, "structure_is_by_analogy": true}], "energy_above_that_mixture_meV_per_atom": 1}, "structure": {"cell": {"a": 7.337, "c": 10.6}, "sites": [["Cs", "1a", 0, 0, 0], ["Na", "1b", 0, 0, 0.5], ["Al", "2d", "1/3", "2/3", 0.2456], ["I", "2d", "1/3", "2/3", 0.0061], ["I", "6g", -0.0029, 0.3417, 0.3201]], "relaxed_in": "r²SCAN+rVV10", "before_relaxation": {"source": "a calculated one from the Alexandria database", "space_group": "P-3", "cell": {"a": 7.584, "c": 11.213}, "sites": [["Cs", "1a", 0, 0, 0], ["Na", "1b", 0, 0, 0.5], ["Al", "2d", "1/3", "2/3", 0.248], ["I", "2d", "1/3", "2/3", 0.0189], ["I", "6g", 0.0101, 0.3436, 0.3172]]}}, "notes_on_the_results": {"notes": ["Through its 6 I, Na shares corners with 6 Al. Through its 4 I, Al shares corners with 3 Na. That count leaves out Cs.", "The NaAlI₄ in the mixture lies 5 meV per atom below a measured form, which is in space group Pnma (COD 8104006).", "The relaxed crystal is itself among the listed phases, one from Alexandria.", "No moments survive from a start with parallel spins.", "The band gap is indirect, from a point near k = (0.33, 0.33, 0.47) to Γ. The least direct gap lies at a point near k = (0.64, −0.31, 0.35). Here k is in the reciprocal axes of the conventional cell."], "on_the_method": {"known_error": "On compounds with a large volume per atom in our tests, it missed measured formation enthalpies by 0.06 eV per atom and volumes by 1.7% on average. Its competing phases and elements may have used any of our builds. Put on one zero, their energies agreed within 0.13 meV per atom in nine of ten, but about one magnetic run in fifty ended in another state."}}, "run_times": {"relaxation_and_ground_state": ["The learned potential PET-MAD, first guess at the structure, which DFT may not use (12 atoms): 10 s on 4 vCPUs (Intel Xeon).", "Our DFT code, r²SCAN+rVV10 single point, 2 runs (12 atoms, 18 k-points): 11 s and 20 s (spin-polarised) on 4 vCPUs (Intel Xeon).", "Our DFT code, r²SCAN+rVV10 relaxation, 2 runs (12 atoms): 7 s (18 k-points, 6 steps) and 8 s (81 k-points, 2 steps) on 16 vCPUs (Intel Xeon).", "Our DFT code, r²SCAN+rVV10 single point with band energies, 3 runs (12 atoms, 18 k-points): from 8 s (bands at 38 k-points) to 14 s (bands at 49 k-points) on 16 vCPUs (Intel Xeon), summing to 32 s.", "Our DFT code, r²SCAN+rVV10+SOC single point with band energies, 2 runs (12 atoms, 18 k-points): 18 s (bands at 10 k-points) and 25 s (with a search for the band edges over many further k-points) on 16 vCPUs (Intel Xeon).", "Together these used 27 vCPU-minutes."]}}